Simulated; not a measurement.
{"property": "how strain changes a hop's barrier", "host": "fluorite-type CoSi2", "formula": "CoSi2", "defect": "Re on a site of Co paired with a vacancy of Co", "symbol": "Re_Co–v_Co", "method": "Plane-wave PAW DFT, in a supercell of 96 sites with 5×5×5 k-points, Methfessel–Paxton smearing of 0.2 eV and the defect's own symmetry, at 0 K and without vibrations, dispersion or spin–orbit coupling. The starts are the lowest form and the highest saddle of the lowest path for long-range travel that a search with elastic bands had found in r²SCAN, without strain and with an older build. That path keeps the vacancy within 5.2 Å of the guest. PBEsol relaxed the atoms to 0.005 eV/Å without strain, and to 0.01 at each strain of the series. The saddle, to twice those forces, came from a minimum-mode search on 2×2×2 k-points that tested its curvature and order once but not its ends, and was mostly followed by relaxations across that mode and our own Newton steps along it. r²SCAN and RPBE each moved the atoms again, without strain. Each method has its own lattice and elastic constants, and its cutoff's middle is 390 eV in PBEsol, 570 eV in r²SCAN and 390 eV in RPBE. Each relaxed cell was searched for lower electronic states of that symmetry. A strained one starts from the unstrained structure and magnetic order, so another form may come lower under strain. Dipoles come from the stress less the perfect supercell's, averaged over the defect's own symmetry.", "known_error": "This kind missed its check against measurements. The main methods missed five measured migration volumes, all small and four of them in metals, by 93% of their mean size on average, and one in its sign. PBEsol came within 15% on average of ten activation volumes of diffusion in Cu, Ag, Au and Al, but those are mostly the vacancy's formation. Five interstitials' anisotropies at rest in bcc metals came within 4% on average, though four were measured only as one range. No compound or saddle's anisotropy was checked. The k-mesh suits the barrier and the migration volume, in which its error mostly cancels, but is coarse for each state's own relaxation volume and dipole. ", "definitions": "Strain and stress are positive in tension. The conventional cell's a lies along x and its b in the plane of x and y, and tensors are listed as xx, yy, zz, yz, xz and xy. The elastic dipole is minus the formation energy's slope in the strain, with the atoms' chemical potentials fixed. The relaxation volume is that energy's slope in the pressure, where 1 Å³ is 6.24 meV/GPa. It's the crystal's change of volume at a fixed number of sites. An atom's listed neighbours are only its nearest, and may leave out bonds that are over about a tenth longer. So these volumes and the series leave out the new site that a vacancy's atom may take elsewhere, which its formation volume and enthalpy would include. The barrier is the saddle's energy over the lowest form's, which needn't lie beside it, and leaves out the defect's formation. The migration dipole is the saddle's less the mean over the lowest form's orientations, and a positive migration volume means that pressure raises the barrier. Under biaxial strain the crystal is a film on the named plane with a free face, and under uniaxial stress a bar along the named direction with free sides, both by linear elasticity. Slopes are for the printed orientation under each equivalent plane or direction. The series takes at each sign the one that lowers the energy most, as if the defect could turn, and does so for the form and the saddle separately, so it gives the easiest copy of this hop, which needn't be enough for long-range travel. The barrier's slopes hold only while a strain splits the lowest form's orientations by less than kT.", "notes": [], "host_crystal": {"space_group": "Fm-3m", "a_b_c_Å": {"PBEsol": [5.312, 5.312, 5.312], "r²SCAN": [5.315, 5.315, 5.315], "RPBE": [5.391, 5.391, 5.391]}, "volume_per_atom_Å3": {"PBEsol": 12.49, "r²SCAN": 12.51, "RPBE": 13.05}, "bulk_modulus_GPa": {"PBEsol": 194, "r²SCAN": 197, "RPBE": 171}, "elastic_constants_in_PBEsol_GPa": {"C11": 263, "C12": 160, "C44": 96}}, "lowest_form": {"structure_in_PBEsol": {"point_group_within_0.04_Å": "m", "in_words": "One Re has 7 Si at 2.36 to 2.55 Å, and lies 0.53 Å from a site of Co, which in the perfect crystal has 8 neighbours at a mean 2.30 Å. A site of Co, which in the perfect crystal has 8 neighbours at a mean 2.30 Å, is empty, with 1 Si at 1.57 Å and 7 Si at 2.26 to 2.39 Å from its middle. The host's other largest moves are Si by 0.78 Å.", "nearest_atoms_Å": ["Re 1.20 -1.20 -0.18", "Si -0.39 0.39 -0.90", "Si 0.05 -0.05 1.60", "Si -2.50 2.50 1.52", "Si -2.54 -0.11 1.53", "Si 0.11 2.54 1.53", "Si -2.52 2.52 -1.18", "Si 0.08 -3.01 -1.22", "Si 3.01 -0.08 -1.22", "Si 0.15 2.64 -1.17", "Si -2.64 -0.15 -1.17", "Si 2.83 -2.83 -1.22", "Si 2.79 -0.11 1.49", "Si 0.11 -2.79 1.49"]}, "Bader_charges_and_volumes_in_PBEsol": "Re -1.19 e and 19.9 Å³; the perfect host's Co -1.17 e and 13.5 Å³; the perfect host's Si +0.58 e and 12.0 Å³", "elastic_dipole_eV": {"PBEsol": [5.0, 5.0, 0.2, 2.8, -2.8, -0.8], "r²SCAN": [5.9, 5.9, 1.6, 2.9, -2.9, -0.9], "RPBE": [4.1, 4.1, 0.4, 2.6, -2.6, -1.3]}, "relaxation_volume_Å3": {"PBEsol": 2.8, "r²SCAN": 3.6, "RPBE": 2.7}}, "saddle": {"structure_in_PBEsol": {"point_group_within_0.04_Å": "1", "in_words": "One Re has 8 Si at 2.36 to 2.64 Å, and lies 0.44 Å from a site of Co, which in the perfect crystal has 8 neighbours at a mean 2.30 Å. One Co lies between the sites, with 5 Si at 2.14 to 2.34 Å. One Si lies between the sites, with 3 Co at 2.34 to 2.44 Å, 2 Si at 2.38 to 2.39 Å, 1 Re at 2.39 Å and 1 Si at 2.59 Å. A site of Co, which in the perfect crystal has 8 neighbours at a mean 2.30 Å, is empty, with 1 Si at 1.84 Å and 7 Si at 2.12 to 2.36 Å from its middle. A site of Co, which in the perfect crystal has 8 neighbours at a mean 2.30 Å, is empty, with 3 Si at 2.37 to 2.42 Å and 4 Si at 2.58 to 2.70 Å from its middle. A site of Si, which in the perfect crystal has 4 neighbours at a mean 2.30 Å, is empty, with 2 Co at 1.85 Å and 1 Re at 1.86 Å from its middle. The host's other largest moves are Si by 0.52 Å, Co by 0.46 Å, Co by 0.46 Å and Si by 0.33 Å.", "nearest_atoms_Å": ["Re 0.57 -1.66 1.24", "Co -1.09 0.76 -1.26", "Si 0.96 -0.01 -0.44", "Si -1.40 -0.49 0.52", "Co 2.63 0.50 1.27", "Co 2.63 -1.70 -0.92", "Si -1.18 2.15 0.43", "Si -1.05 2.31 -2.73", "Si -1.07 -0.81 -2.72", "Si -3.66 2.07 2.76", "Si -3.67 -0.59 2.76", "Si -1.05 2.06 2.87", "Si -3.77 2.06 0.18", "Si 1.68 -0.57 3.02", "Si -3.80 -0.59 0.18", "Si -1.01 -0.57 2.90", "Si 1.62 2.19 0.16", "Si 1.67 -3.45 0.15", "Si 1.62 2.14 -2.58", "Si 1.64 -0.63 -2.65"]}, "Bader_charges_and_volumes_in_PBEsol": "Re -1.17 e and 19.5 Å³; Co -0.89 e and 13.6 Å³; Si +0.30 e and 13.1 Å³", "elastic_dipole_eV": {"PBEsol": [2.5, 8.8, 13.1, -2.7, 0.6, -2.0], "r²SCAN": [4.5, 10.2, 13.6, -2.9, 0.6, -1.8], "RPBE": [3.1, 8.0, 11.7, -2.6, 0.3, -1.8]}, "relaxation_volume_Å3": {"PBEsol": 6.7, "r²SCAN": 7.7, "RPBE": 7.1}}, "hop": {"largest_moves_between_its_ends": "Co by (-2.4, 0.2, -0.2) Å", "barrier_eV": {"PBEsol": 2.37, "r²SCAN": 2.5, "RPBE": 2.14}, "migration_dipole_eV": {"PBEsol": [-0.9, 5.5, 9.7, -2.7, 0.6, -2.0], "r²SCAN": [0.1, 5.7, 9.2, -2.9, 0.6, -1.8], "RPBE": [0.2, 5.1, 8.8, -2.6, 0.3, -1.8]}, "migration_volume_Å3": {"PBEsol": 3.9, "r²SCAN": 4.1, "RPBE": 4.4}, "slopes_of_the_barrier": {"meV_per_%_of_biaxial_strain": {"(0 0 1)": {"PBEsol": 73, "r²SCAN": 52, "RPBE": 57}, "(0 1 0)": {"PBEsol": -22, "r²SCAN": -24, "RPBE": -26}, "(1 0 0)": {"PBEsol": -162, "r²SCAN": -148, "RPBE": -136}}, "meV_per_%_of_strain_under_uniaxial_stress": {"[1 0 0]": {"PBEsol": 66, "r²SCAN": 55, "RPBE": 51}, "[0 1 0]": {"PBEsol": -21, "r²SCAN": -22, "RPBE": -16}, "[0 0 1]": {"PBEsol": -80, "r²SCAN": -70, "RPBE": -67}}}, "classical_rates_with_an_assumed_prefactor_of_1e13_per_s": {"at_400_°C": {"log10_of_hops_per_s": {"PBEsol": -4.7, "r²SCAN": -5.7, "RPBE": -3.0}, "factor_at_1_GPa_of_pressure": {"PBEsol": 0.65, "r²SCAN": 0.65, "RPBE": 0.62}, "range_of_the_methods_in_decades": 2.7}}}, "agreement_of_the_methods": "Each of the defect's volumes and slopes has 3 methods. Of the 9 that aren't close to zero, they agree on every sign, and their range is a median 16% of the largest size.", "series_in_PBEsol": {"hydrostatic_pressure": {"volume_change_%": [-1.5, 0.0, 1.5], "pressure_GPa": [3.02, 0.0, -2.81], "lowest_form": {"mean_distance_from_Re_to_its_7_nearest_Si_Å": [2.438, 2.448, 2.458], "mean_distance_from_an_empty_site_of_Co_to_its_neighbours_Å": [2.208, 2.229, 2.251]}, "saddle": {"mean_distance_from_Re_to_its_8_nearest_Si_Å": [2.457, 2.467, 2.478], "mean_distance_from_an_empty_site_of_Co_to_its_neighbours_less_any_that_has_left_its_site_Å": [2.357, 2.375, 2.391]}, "barrier_eV": [2.438, 2.366, 2.294]}, "biaxial_strain_on_(0 0 1)_unless_another_is_named": {"strain_%": [-2.0, -1.0, 0.0, 1.0, 2.0], "stress_GPa": [-4.57, -2.27, 0.0, 2.28, 4.63], "volume_change_per_unit_strain": 0.78, "lowest_form": {"plane": ["(0 1 0)", "(0 1 0)", null, "(0 0 1)", "(0 0 1)"], "mean_distance_from_Re_to_its_7_nearest_Si_Å": [2.44, 2.443, 2.448, 2.455, 2.463], "mean_distance_from_an_empty_site_of_Co_to_its_neighbours_Å": [2.206, 2.217, 2.229, 2.236, 2.243]}, "saddle": {"plane": ["(0 0 1)", "(0 0 1)", null, "(1 0 0)", "(1 0 0)"], "mean_distance_from_Re_to_its_8_nearest_Si_Å": [2.461, 2.464, 2.467, 2.478, 2.491], "mean_distance_from_an_empty_site_of_Co_to_its_neighbours_less_any_that_has_left_its_site_Å": [2.353, 2.364, 2.375, 2.383, 2.391]}, "barrier_eV": [2.345, 2.341, 2.366, 2.298, 2.271]}, "uniaxial_stress_along_[1 0 0]_unless_another_is_named": {"strain_%": [-1.0, 0.0, 1.0], "stress_GPa": [-1.47, 0.0, 1.36], "volume_change_per_unit_strain": 0.24, "lowest_form": {"direction": ["[0 0 1]", null, "[1 0 0]"], "mean_distance_from_Re_to_its_7_nearest_Si_Å": [2.447, 2.448, 2.45], "mean_distance_from_an_empty_site_of_Co_to_its_neighbours_Å": [2.223, 2.229, 2.231]}, "saddle": {"direction": ["[1 0 0]", null, "[0 0 1]"], "mean_distance_from_Re_to_its_8_nearest_Si_Å": [2.469, 2.467, 2.47], "mean_distance_from_an_empty_site_of_Co_to_its_neighbours_less_any_that_has_left_its_site_Å": [2.372, 2.375, 2.376]}, "barrier_eV": [2.352, 2.366, 2.315]}}, "run_times": ["PBEsol relaxation and search for lower states of the perfect supercell, in the DFT code (96 atoms): 67 s on 16 vCPUs (AMD EPYC).", "PBEsol relaxation and search for lower states, in the DFT code (95 atoms): 808 s on 16 vCPUs (Intel Xeon).", "PBEsol relaxations and searches for lower states under strain of the perfect supercell, in the DFT code, 6 runs (96 atoms): 113 to 405 s each on 16 vCPUs (AMD EPYC).", "PBEsol relaxations and searches for lower states under strain, in the DFT code (95 atoms): 1,423 s on 16 vCPUs (AMD EPYC).", "PBEsol relaxations and searches for lower states under strain, in the DFT code, in which at least one calculation stopped for want of memory, 2 runs (95 atoms): 341 to 976 s each on 16 vCPUs (AMD EPYC).", "PBEsol relaxations and searches for lower states under strain, in the DFT code, 2 runs (95 atoms): 522 to 2,019 s each on 32 vCPUs (AMD EPYC, Intel Xeon).", "PBEsol saddle search, in the DFT code (95 atoms): 251 s on 16 vCPUs (AMD EPYC).", "PBEsol saddle search and search for lower states, in the DFT code, in which at least one calculation stopped for want of memory (95 atoms): 379 s on 16 vCPUs (AMD EPYC).", "PBEsol saddle search and search for lower states, in the DFT code (95 atoms): 299 s on 32 vCPUs (AMD EPYC).", "PBEsol saddle searches and searches for lower states under strain, in the DFT code, in which at least one calculation stopped for want of memory, 3 runs (95 atoms): 365 to 787 s each on 16 vCPUs (AMD EPYC, Intel Xeon).", "PBEsol saddle searches and searches for lower states under strain, in the DFT code, 3 runs (95 atoms): 573 to 1,373 s each on 32 vCPUs (AMD EPYC).", "r²SCAN relaxation and search for lower states of the perfect supercell, in the DFT code (96 atoms): 124 s on 16 vCPUs (AMD EPYC).", "r²SCAN relaxation and search for lower states, in the DFT code, in which at least one calculation stopped for want of memory (95 atoms): 680 s on 16 vCPUs (AMD EPYC).", "r²SCAN relaxation and search for lower states, in the DFT code (95 atoms): 2,999 s on 32 vCPUs (Intel Xeon).", "r²SCAN saddle search and search for lower states, in the DFT code, in which at least one calculation stopped for want of memory (95 atoms): 668 s on 16 vCPUs (AMD EPYC).", "r²SCAN saddle search and search for lower states, in the DFT code (95 atoms): 1,242 s on 32 vCPUs (AMD EPYC).", "RPBE relaxation and search for lower states of the perfect supercell, in the DFT code (96 atoms): 47 s on 16 vCPUs (AMD EPYC).", "RPBE relaxation and search for lower states, in the DFT code (95 atoms): 646 s on 16 vCPUs (AMD EPYC).", "RPBE saddle search and search for lower states, in the DFT code, in which at least one calculation stopped for want of memory (95 atoms): 530 s on 16 vCPUs (AMD EPYC).", "RPBE saddle search and search for lower states, in the DFT code (95 atoms): 551 s on 32 vCPUs (AMD EPYC)."]}